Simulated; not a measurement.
{"material": "amorphous Hf₅₀Mg₅₀ oxynitride with 45% N", "family": "amorphous high-κ oxides", "design": {"base": "Hf", "second": "Mg", "second_percent": 50, "third": null, "third_percent": 0, "fourth": null, "fourth_percent": 0, "nitrogen": 45}, "nominal_atomic_percent": {"Hf": 22.48, "Mg": 22.48, "N": 24.77, "O": 30.28}, "method": "One cell of this glass, which learned potentials quenched from the melt and DFT then relaxed. One cell's values scatter about the glass's. Springs kept the hot anions from pairing. So fast a quench leaves more disorder than a real glass has, and the composition may really crystallise or unmix. VASP then calculated the cells in r²SCAN+rVV10 at one k-point, without spin. A cell counts as relaxed if no force is over 0.15 eV/Å. A learned potential proposes how the ions follow a strain or a field, and directions in which it slides are pinned. That can leave one cell's modulus a fifth too high. The moduli are Voigt's averages, an upper bound. Neighbours are counted within 1.32 times the cation's usual distance to its three nearest anions, and their means are over the cations. The mean bond length averages each kind of bond's median. The formation energy is from the elements' crystals and molecules, whose runs had their own cutoff and k-meshes, with no correction. The electrons' responses are plain r²SCAN's. The spectrum is of independent electrons on a finer mesh, with the empty bands raised by HSE06's shift. Tauc's line is fitted where α is 30,000 to 200,000 per cm, and no gap is given where it ends well below the cells' lowest transitions. The index is at 633 nm, from ε∞ in a finite field, with that spectrum's dispersion.", "check_against_measurements": {"summary": "Against measurements on dense films and bulk glasses of oxides and oxynitrides, this method's mean error, and its root-mean-square error in a change, were: density 1% low and 5% (45 cases); Young's modulus 18% low and 21% (29 cases); index 1% high and 3% (34 cases); dielectric constant κ 3% low and 37% (76 cases); Tauc gap 13% low and 23% (31 cases, and 1 with no value). Over amorphous materials of all sorts, they were 1% high and 2% for 50 bond lengths, and 1% high and 13% for 53 coordination numbers. No formation energy or thermal conductivity was compared.", "properties": {"density": {"bar": "met", "least_change_taken_as_resolved": "12%"}, "Young's modulus": {"bar": "missed, with an error in a change of 21% (23% among films), against a bar of 11% and 64% for predicting no change", "least_change_taken_as_resolved": "26%"}, "refractive index": {"bar": "missed, with an error in a change of 4.1% among films, against a bar of 3.5% and 19% for predicting no change", "least_change_taken_as_resolved": "7%"}, "dielectric constant κ": {"bar": "missed, with an error in a change of 37% (45% among films), against a bar of 15% and 90% for predicting no change", "least_change_taken_as_resolved": "57%"}, "Tauc gap": {"bar": "missed, with an error in a change of 23%, against a bar of 9% and 39% for predicting no change", "least_change_taken_as_resolved": "26%"}, "mean bond length": {"bar": "missed, with an error in a change of 2.7% among films, against a bar of 2% and 22% for predicting no change", "least_change_taken_as_resolved": "4%"}, "mean coordination number": {"bar": "missed, with an error in a change of 13% (15% among films), against a bar of 10% and 69% for predicting no change", "least_change_taken_as_resolved": "17%"}}}, "atoms_in_the_cell": {"Hf": 23, "Mg": 23, "N": 26, "O": 30}, "density_g_per_cm3": 7.177, "youngs_modulus_gpa": 150.576, "mean_coordination": 5.0, "mean_bond_length_angstrom": 2.097, "formation_energy_ev_per_atom": -2.41, "static_dielectric_constant": 17.595, "refractive_index": 2.231, "tauc_gap_ev": 3.708, "bulk_modulus_gpa": 110.945, "shear_modulus_gpa": 59.105, "electronic_dielectric_constant": 4.711, "hse06_gap_between_levels_at_gamma_ev": 3.007, "failures": [], "structure_from_the_learned_potential": {"cubic_cell_side_angstrom": 10.84, "positions_angstrom": {"Hf": [[9.525, 6.456, 10.499], [9.047, 8.797, 7.78], [3.71, 7.002, 2.213], [7.326, 0.16, 6.051], [4.137, 5.919, 7.396], [10.302, 1.299, 8.503], [4.348, 0.404, 4.068], [6.427, 8.066, 4.342], [6.735, 6.127, 9.25], [1.435, 5.187, 4.8], [1.093, 10.534, 3.358], [7.531, 3.131, 7.529], [2.931, 3.29, 1.822], [5.38, 0.663, 8.508], [3.094, 10.546, 1.042], [7.887, 3.135, 10.74], [0.536, 7.443, 2.676], [7.103, 2.918, 3.372], [3.822, 8.638, 9.514], [9.676, 2.574, 5.238], [8.349, 0.223, 2.321], [4.662, 3.611, 9.65], [1.784, 8.273, 5.471]], "Mg": [[5.687, 9.12, 1.183], [9.249, 8.418, 4.67], [2.862, 0.182, 6.684], [9.559, 5.416, 7.305], [8.261, 8.344, 1.42], [10.673, 3.839, 10.084], [0.088, 9.593, 0.317], [7.909, 10.679, 9.782], [1.175, 6.952, 8.143], [1.835, 2.178, 4.645], [2.151, 5.298, 10.624], [8.748, 5.355, 4.099], [0.432, 1.594, 0.811], [6.353, 5.659, 1.462], [10.776, 10.517, 6.082], [2.219, 1.566, 9.099], [4.441, 2.927, 6.442], [1.72, 4.047, 7.495], [6.833, 5.675, 6.005], [10.546, 4.241, 2.159], [5.448, 8.746, 7.034], [0.912, 9.641, 8.523], [5.79, 1.088, 0.721]], "N": [[2.352, 6.94, 3.833], [5.771, 9.954, 5.08], [7.41, 10.112, 0.799], [9.819, 10.072, 9.228], [3.968, 2.112, 8.327], [7.981, 7.017, 5.069], [3.224, 4.949, 8.959], [0.175, 8.513, 6.967], [5.953, 4.67, 7.676], [8.623, 6.886, 8.565], [7.407, 2.04, 1.612], [5.197, 7.352, 8.732], [8.976, 1.587, 6.992], [6.342, 4.54, 10.568], [10.695, 5.74, 3.543], [2.578, 10.008, 4.833], [6.765, 1.82, 9.548], [1.109, 0.518, 7.587], [3.831, 8.43, 0.733], [8.345, 4.15, 5.907], [1.195, 3.528, 0.853], [10.158, 7.804, 0.987], [2.482, 1.08, 2.583], [7.022, 10.013, 7.9], [3.646, 5.241, 1.32], [0.195, 8.791, 4.083]], "O": [[0.782, 2.894, 8.729], [2.824, 7.412, 7.003], [1.596, 0.337, 10.568], [3.443, 1.581, 5.498], [1.871, 8.308, 9.479], [7.471, 6.92, 0.296], [7.004, 4.883, 3.125], [9.722, 2.012, 10.43], [4.603, 10.587, 10.282], [0.413, 5.76, 9.674], [9.295, 3.334, 3.391], [4.881, 10.683, 2.143], [8.78, 4.043, 8.856], [4.046, 9.939, 7.832], [0.137, 0.988, 4.597], [4.175, 2.366, 0.429], [5.3, 2.198, 3.764], [8.009, 9.177, 3.248], [5.361, 7.063, 5.811], [8.944, 9.819, 5.935], [3.2, 4.547, 6.142], [0.632, 5.639, 6.738], [2.213, 3.779, 3.628], [8.032, 1.215, 4.282], [0.624, 3.354, 5.68], [6.137, 1.751, 6.71], [1.604, 9.306, 1.765], [5.703, 7.417, 2.529], [9.325, 4.663, 0.601], [10.306, 0.166, 1.834]]}}, "structure_relaxed_by_dft": {"cubic_cell_side_angstrom": 10.842, "positions_angstrom": {"Hf": [[9.524, 6.45, 10.516], [9.037, 8.798, 7.782], [3.727, 7.026, 2.219], [7.329, 0.164, 6.051], [4.139, 5.924, 7.372], [10.301, 1.319, 8.512], [4.342, 0.398, 4.064], [6.433, 8.078, 4.338], [6.733, 6.158, 9.256], [1.441, 5.181, 4.805], [1.085, 10.539, 3.348], [7.539, 3.117, 7.542], [2.942, 3.292, 1.824], [5.382, 0.65, 8.505], [3.089, 10.535, 1.026], [7.898, 3.133, 10.762], [0.538, 7.459, 2.685], [7.105, 2.92, 3.383], [3.8, 8.631, 9.488], [9.68, 2.566, 5.235], [8.341, 0.222, 2.322], [4.692, 3.608, 9.613], [1.794, 8.277, 5.477]], "Mg": [[5.679, 9.127, 1.141], [9.25, 8.416, 4.686], [2.86, 0.204, 6.688], [9.568, 5.389, 7.308], [8.25, 8.342, 1.434], [10.682, 3.842, 10.094], [0.084, 9.603, 0.318], [7.907, 10.691, 9.782], [1.158, 6.957, 8.151], [1.826, 2.18, 4.64], [2.179, 5.292, 10.624], [8.752, 5.354, 4.109], [0.446, 1.6, 0.831], [6.324, 5.651, 1.457], [10.779, 10.514, 6.076], [2.22, 1.569, 9.102], [4.457, 2.922, 6.411], [1.748, 4.037, 7.497], [6.835, 5.667, 6.014], [10.556, 4.24, 2.168], [5.445, 8.756, 7.03], [0.894, 9.648, 8.523], [5.783, 1.087, 0.716]], "N": [[2.354, 6.954, 3.835], [5.761, 9.96, 5.083], [7.411, 10.117, 0.796], [9.814, 10.089, 9.232], [3.968, 2.111, 8.303], [7.973, 7.019, 5.08], [3.236, 4.937, 8.95], [0.154, 8.511, 6.976], [5.95, 4.675, 7.692], [8.63, 6.874, 8.571], [7.399, 2.031, 1.62], [5.201, 7.366, 8.719], [8.973, 1.58, 6.98], [6.367, 4.545, 10.565], [10.703, 5.747, 3.553], [2.576, 10.011, 4.844], [6.769, 1.824, 9.552], [1.099, 0.526, 7.583], [3.815, 8.421, 0.716], [8.342, 4.152, 5.911], [1.21, 3.537, 0.853], [10.153, 7.809, 1.001], [2.479, 1.078, 2.576], [7.012, 10.017, 7.898], [3.666, 5.26, 1.334], [0.198, 8.802, 4.095]], "O": [[0.801, 2.902, 8.741], [2.823, 7.43, 7.036], [1.595, 0.351, 10.575], [3.437, 1.587, 5.487], [1.843, 8.32, 9.496], [7.463, 6.927, 0.299], [7.002, 4.882, 3.116], [9.745, 2.011, 10.46], [4.606, 10.572, 10.287], [0.424, 5.774, 9.709], [9.296, 3.341, 3.393], [4.877, 10.667, 2.139], [8.832, 3.99, 8.853], [4.035, 9.947, 7.83], [0.135, 0.992, 4.593], [4.188, 2.383, 0.417], [5.295, 2.199, 3.77], [8.011, 9.176, 3.259], [5.354, 7.058, 5.813], [8.944, 9.824, 5.939], [3.216, 4.548, 6.121], [0.644, 5.632, 6.745], [2.185, 3.771, 3.619], [8.04, 1.212, 4.276], [0.621, 3.348, 5.691], [6.148, 1.755, 6.718], [1.603, 9.292, 1.766], [5.713, 7.432, 2.528], [9.334, 4.659, 0.611], [10.307, 0.164, 1.845]]}}, "run_times": ["melt and quench on the learned potential PET-MAD-S 1.6 (with VASP's single points, to correct its pressure), 6 runs (98 to 102 atoms): 5,808 to 10,909 s each on 4 vCPUs (AMD EPYC).", "r²SCAN+rVV10 relaxation in VASP, 6 runs (98 to 102 atoms): 221 to 1,416 s each on 16 vCPUs (AMD EPYC, Intel Xeon).", "r²SCAN response to a field in VASP, 4 runs (98 to 102 atoms): 922 to 1,406 s each on 16 vCPUs (AMD EPYC, Intel Xeon).", "r²SCAN+rVV10 force constants in VASP, 4 runs (98 to 102 atoms): 556 to 882 s each on 16 vCPUs (AMD EPYC).", "r²SCAN+rVV10 elastic constants in VASP, 6 runs (98 to 102 atoms): 860 to 1,191 s each on 16 vCPUs (AMD EPYC, Intel Xeon).", "HSE06 levels in VASP, 4 runs (98 to 102 atoms): 140 to 197 s each on 16 vCPUs (AMD EPYC, Intel Xeon).", "r²SCAN optical spectrum in VASP, 4 runs (98 to 102 atoms): 536 to 744 s each on 16 vCPUs (AMD EPYC, Intel Xeon)."]}